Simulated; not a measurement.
{"formula": "YCo3", "space_group": "R-3m", "property": "surface energy and work function", "of": {"face": "(0 1 -1 2)", "termination": "3 Co, with Y at 0.22 Å beneath it as cut"}, "method": {"name": "r²SCAN on a slab", "program": "dft", "known_error": "In our r²SCAN tests on four faces of Fe and Ni, work functions were 0.25 to 1.0 eV too low, and Fe's mean surface energy matched measurement; other magnets' are untested."}, "notes": ["The slab was started in the crystal's magnetic order, and no other was tried at the face.", "The surface stress is rough: in our test on one face of a metal, it went from 0.8 to 1.9 N/m with the mesh and the thickness.", "The moments are sizes, for each element's outermost atoms, however deep those lie. Each is within a sphere whose radius is about 0.4 of its atom's shortest bond, so a change in that bond at the face changes the value by that alone.", "The cut breaks 32.6 Y–Co (2.91 to 3.17 Å), 23.3 Co–Co (2.35 to 2.92 Å) and 4.7 Y–Y (3.14 Å) bonds per nm², for the two new faces together.", "The slab is bare and stoichiometric. A learned potential (PET-OMat) chose its cut and starting positions, from which r²SCAN relaxed it. A reconstruction may have been missed, and no other thickness was tried.", "The remaining notes are on the crystal's structure and ground state.", "r²SCAN puts the magnetic metals Cr, Fe and Co too low in energy beside many of their compounds, so one that has been made can seem unstable, most of all where that element is among its competing phases.", "r²SCAN can give a metal moments that are too large, or that the real one lacks, and can choose the wrong order."], "values": {"surface_energy_J_per_m2": 1.7, "work_function_eV": 3.46, "tensile_surface_stress_averaged_over_directions_N_per_m": 2.0, "outer_atoms_move_out_from_slab_middle_A": {"Co": {"least": -0.36, "greatest": -0.11}}, "moment_within_spheres_of_topmost_atoms_μB": {"Co": 1.83, "Y": 0.3}, "their_moment_within_spheres_in_the_crystal_μB": {"Co": 1.74, "Y": 0.32}}, "structure": {"cell": {"a": 5.036, "c": 24.078}, "sites": [["Y", "3a", 0, 0, 0], ["Y", "6c", 0, 0, 0.142], ["Co", "3b", 0, 0, 0.5], ["Co", "6c", 0, 0, 0.3276], ["Co", "18h", 0.1737, 0.8263, 0.2531]], "relaxed_in": "r²SCAN", "starting_structure": "a measured one from the Crystallography Open Database", "slab": {"atoms": 36, "thickness_A": 12.3, "surface_cell": {"a": 5.04, "b": 8.54, "gamma": 90.0}}}, "ground_state": {"method": "r²SCAN", "program": "dft", "energy_above_hull_meV_per_atom": 42, "magnetic_order": "ferromagnetic"}, "run_times": {"this_property": ["The learned potential PET-OMat, first guess at the structure, which DFT may not use (12 atoms): 12 s on 4 vCPUs (Intel Xeon).", "The learned potential PET-OMat, screening and relaxations of candidate slabs, 3 runs (at most 96 atoms): from 65 s (1 face) to 4.9 min (12 faces) on 16 vCPUs (AMD EPYC), summing to 7.2 min.", "r²SCAN relaxation in a fixed cell (24 atoms, 64 k-points, spin-polarised, cell with vacuum, 5 steps): 2.1 min on 4 vCPUs (AMD EPYC 9R45).", "r²SCAN relaxation in a fixed cell, 2 runs (spin-polarised, cell with vacuum): 9.6 min (36 atoms, 64 k-points, 9 steps) and 14 min (48 atoms, 40 k-points, 12 steps) on 16 vCPUs.", "r²SCAN relaxation in a fixed cell, 2 runs (spin-polarised, cell with vacuum): 10 s (36 atoms, 40 k-points, 10 steps) and 18 s (72 atoms, 20 k-points, 7 steps) on one H100 GPU.", "r²SCAN single point, 3 runs (spin-polarised): from 3.6 min (24 atoms, 121 k-points, cell with vacuum) to 23 min (12 atoms, 1,232 k-points) on 4 vCPUs, summing to 32 min.", "r²SCAN single point, 6 runs (spin-polarised): from 1.9 min (36 atoms, 77 k-points, cell with vacuum) to 8.3 min (12 atoms, 1,936 k-points) on 16 vCPUs, summing to 29 min.", "r²SCAN single point (24 atoms, 693 k-points, spin-polarised): 21 s on one H100 GPU.", "Together these used 18 vCPU-hours and 49 s of an H100.", "These runs were for 5 cuts of its faces together."]}}